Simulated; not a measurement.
{"formula": "Y2MoO3(SeO3)3", "space_group": "P-1", "property": "point defect", "of": {"defect": "Nb on Mo's site"}, "method": {"name": "DD-RSH-CAM supercell at one k-point, with the atoms held where r²SCAN left them after a search in PBEsol, and corrected for its size", "program": "VASP 6.6.1, with our DFT code for the band gap and the permittivities, and pydefect 0.10.1 for the correction", "known_error": "Four deep acceptors' levels were 0.4 to 1.2 eV deeper than measured."}, "notes": ["Charges from +1 to −1 were calculated, in a supercell of 108 atoms whose images lie 9.9 Å apart. There, at one mean-value k-point, away from Γ, VASP relaxed ten defect structures with PBEsol, and then, with r²SCAN, the best at each charge that the defect held. A relaxation stops, often at its first step in the second functional, once it is predicted to gain under 4 meV more in the first or 8 meV in the second, and that gain is counted. One that runs out of steps may have up to 50 meV left. The size correction (after Kumagai and Oba) uses a static permittivity of 9.2 to 13.0 by axis.", "VASP then ran DD-RSH-CAM on four of the defect's structures and on the perfect cell, with the atoms held. Those are the states that were stable in r²SCAN or might become so, with any other spin that lay lowest in PBEsol but that neither of the two could hold, and the hybrid hasn't tested any other charge. The valence-band top is the perfect cell's highest level, moved by r²SCAN's step from its k-point to the true top, and the gap of 5.4 eV is DD-RSH-CAM's by our DFT code. DD-RSH-CAM's share of exact exchange falls from 100% at short range to 25% at long range, which is the inverse of the crystal's electronic permittivity, and is half way between at 0.3 Å. Where a band edge is made of d levels whose shell isn't full, DD-RSH-CAM's gap can be far too wide: by 1 to 3 eV in the monoxides from MnO to NiO (Liu et al., 2020, J. Phys.: Condens. Matter 32, 015502). In our tests it is 0.7 eV too wide in TiO₂, whose shell is empty, and in LiCoO₂, whose cobalt has no moment, it is 6.5 eV where HSE06 gives 4.2.", "Where Nb has a partly filled d or f shell, its levels are less sure, since its structures and spins come from semilocal functionals, and a hybrid too can misplace such a shell.", "This Nb has no valence electron left to give once the defect's charge is −1, so at +1 the further holes are on the host's atoms. Only the nearest neighbours are listed, so longer bonds may be left out.", "The remaining notes are on the crystal's structure and ground state.", "In a wide-gap oxide of Ti, V, Nb, Ta, Mo or W, the gap in r²SCAN is typically 0 to 15% below the measured edge of absorption, by our tests."], "caution": "Some of these results are doubtful; see the notes after them.", "structure": {"cell": {"a": 6.513, "b": 7.086, "c": 10.783, "alpha": 84.84, "beta": 73.19, "gamma": 86.46}, "sites": [["Y", "2i", 0.2027, 0.1825, 0.1686], ["Y", "2i", 0.2676, 0.3608, 0.4909], ["Mo", "2i", 0.2782, 0.1077, 0.7946], ["Se", "2i", 0.2026, 0.6604, 0.2167], ["Se", "2i", 0.2123, 0.8599, 0.5064], ["Se", "2i", 0.3424, 0.6368, 0.8578], ["O", "2i", 0.0402, 0.1916, 0.393], ["O", "2i", 0.0593, 0.8723, 0.1959], ["O", "2i", 0.0816, 0.6001, 0.3816], ["O", "2i", 0.1, 0.4996, 0.149], ["O", "2i", 0.1775, 0.8287, 0.8208], ["O", "2i", 0.2133, 0.1665, 0.9549], ["O", "2i", 0.2817, 0.0381, 0.5831], ["O", "2i", 0.3062, 0.3255, 0.7011], ["O", "2i", 0.3585, 0.662, 0.5403], ["O", "2i", 0.4269, 0.3453, 0.2706], ["O", "2i", 0.4499, 0.7282, 0.9617], ["O", "2i", 0.4533, 0.9752, 0.2323]], "relaxed_in": "r²SCAN", "starting_structure": "a measured one from the Crystallography Open Database"}, "values": {"host_band_gap_eV": 5.37, "stable_charges": [1, -1], "transition_levels": [{"charges": "+1/-1", "above_valence_band_eV": 2.28, "below_conduction_band_eV": 3.09}]}, "ground_state": {"method": "r²SCAN", "program": "our DFT code", "energy_above_hull_meV_per_atom": 0, "magnetic_order": "none"}, "notes_on_the_results": {"notes": ["As the Fermi level rises through the gap, the defect's charge goes from +1 to −1. (+1/−1) lies 2.28 eV above the valence-band top and 3.09 eV below the conduction-band bottom. It takes more than one electron at once (negative U), and there the charge 0 lies 0.36 eV higher.", "Counting from the valence-band top, the study from r²SCAN's energies, in HSE06's gap of 4.2 eV, has (+1/−1) at 1.21 eV. That puts (+1/−1) 2.98 eV below HSE06's conduction-band bottom.", "At a charge of −1, it has 4 O at 1.83 to 2.19 Å, where Mo had 4 O at 1.74 to 2.09 Å. At a charge of +1, it has 4 O at 1.80 to 2.18 Å, where Mo had 5 O at 1.74 to 2.17 Å (of which 1 O is now 2.30 Å away), and lies 0.3 Å off the site, and one O atom has moved 1.1 Å off its site.", "At a charge of +1, DD-RSH-CAM leaves a force of 2.5 eV/Å, net of any in the perfect cell, on an atom, so that state might gain up to some tenths of an eV by relaxing."]}, "run_times": {"this_property": ["Our DFT code, r²SCAN DFPT permittivity and Born charges with their ground state (36 atoms, 24 k-points, further k-points of its own for the field's response): 55 s on 16 vCPUs (Intel Xeon).", "Our DFT code, RPA@r²SCAN dielectric matrix at one q-point with its ground state (36 atoms, 2 k-points, 1,978 empty bands, 150 eV screening cutoff): 2.6 min on 16 vCPUs (Intel Xeon).", "Our DFT code, DD-RSH-CAM single point (36 atoms, 12 k-points): 5.1 min on 16 vCPUs (Intel Xeon).", "Our DFT code, DD-RSH-CAM's screened stand-in single point with band energies (36 atoms, 12 k-points, bands at 3 k-points): 7.6 min on 16 vCPUs (Intel Xeon).", "Our DFT code, r²SCAN single point (36 atoms, 24 k-points): 10 s on 16 vCPUs (AMD EPYC).", "Our DFT code, HSE06 single point with band energies (36 atoms, 12 k-points, bands at 3 k-points): 4.8 min on 16 vCPUs (AMD EPYC).", "Our DFT code, r²SCAN single point with band energies (36 atoms, 48 k-points, bands at 4 k-points): 17 s on 16 vCPUs (AMD EPYC).", "Our DFT code, r²SCAN DFPT Γ-point phonons, permittivity and Born charges with their ground state (36 atoms, 24 k-points, further k-points of its own for the field's response): 2.1 min on 16 vCPUs (AMD EPYC).", "pydefect, finite-size charge corrections, 21 runs: 2 to 7 s each on 4 vCPUs (AMD EPYC), summing to 71 s.", "Its runs, timed or not, include those on the perfect crystal, and the semilocal search for the defect's structures."]}}